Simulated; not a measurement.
{"formula": "Mg2IrAu", "space_group": "P4/mmm", "property": "Mössbauer parameters", "of": {"nucleus": "197Au"}, "method": {"name": "r²SCAN", "program": "dft", "known_error": "Those of linear gold(I) were 11 to 38% too small, and those of square-planar gold(III) up to 1.9 mm/s off, most of all where the measured one is near zero."}, "notes": ["Spin–orbit coupling is left out, which can move the gradients at and beside Ir and Au. In our tests it moved some heavy elements' by next to nothing, and Bi's in Bi₂Se₃ by over half.", "The line was fitted to shifts from −1.47 to +2.45 mm/s, so one outside that range may be further off."], "caution": "The crystal's structure or ground state is in some doubt; see the notes after the results.", "structure": {"cell": {"a": 4.422, "c": 3.23}, "sites": [["Mg", "2e", 0, 0.5, 0.5], ["Ir", "1a", 0, 0, 0], ["Au", "1c", 0.5, 0.5, 0]], "relaxed_in": "r²SCAN", "starting_structure": "a calculated one from the Alexandria database"}, "values": {"sites": {"Au": {"isomer_shift_mm_per_s": null, "quadrupole_splitting_mm_per_s": 2.74, "Vzz_1e21_V_per_m2": 25.8, "asymmetry": 0, "Vzz_axis": "along c"}}}, "ground_state": {"method": "r²SCAN", "program": "dft", "energy_above_hull_meV_per_atom": 22, "magnetic_order": "none"}, "notes_on_the_results": {"notes": ["The parameters are for atoms at rest. Velocities are for the γ ray of 77.3 keV. The splitting has the sign of eQVzz, for the ground level's tabulated quadrupole moment Q of +547 mb (Stone, IAEA, INDC(NDS)-0833, 2021).", "At Au the isomer shift comes out as +4.09 mm/s.", "By Löwdin's projections in the DFT code, Au's d orbitals hold 9.80 electrons, and dxy + dx²−y² − (dxz + dyz)/2 − dz² is −0.02, with z along the axis of Vzz. These counts move charge from anions to cations, so they compare only between sites with like neighbours, and to about 0.03 electron. A positive imbalance makes Vzz more positive, but uneven p orbitals, which aren't counted, often outweigh it.", "The isomer shift is against a source in Pt, from the density at the nucleus by a straight line that is fitted to the measured shifts of 12 sites. It misses those by nearly a fifth of their range, so the shift isn't given as a value.", "The remaining notes are on the crystal's structure and ground state.", "The crystal lies 22 meV per atom above another structure of this formula, one from Alexandria in space group P4/mmm too but with its atoms arranged differently."]}, "run_times": {"this_property": ["r²SCAN single point with electric field gradients (4 atoms, 15,552 k-points): 1.8 min on 4 vCPUs (Intel Xeon).", "r²SCAN single point with electric field gradients on a coarser k-mesh as a check (4 atoms, 6,084 k-points): 68 s on 4 vCPUs (Intel Xeon).", "r²SCAN single point (4 atoms, 3,328 k-points): 13 s on 4 vCPUs (AMD EPYC).", "Together these used 12 vCPU-minutes."]}}